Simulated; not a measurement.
{"formula": "BiSn4Se7", "space_group": "Cm", "property": "orbital make-up of the electronic states", "method": {"name": "r²SCAN+rVV10, with Löwdin's projections of the states", "program": "our DFT code", "known_error": "In our tests on 61 crystals, our DFT code and VASP agreed within 0.05 eV on a centre and 1 point on a share nine times in ten, but another choice of orbitals often changes a share by 10 to 60% of itself, and typically moves a centre by 0.1 eV, or by 0.3 for an early metal's d and 0.7 for a metal's p."}, "notes": ["Our DFT code projects the states on free atoms' orbitals, made orthogonal by Löwdin's method, and our own script averages over energy, so counts and shares are approximate.", "A shell's centre is the mean energy of the middle 80% of its filled states, over all its element's atoms, and its marks are the means around their 10% and 90% points. Its count includes its share of the bonds, so a formally empty shell has one too.", "Energies are from the Fermi level, and states are counted down to −17 eV. A shell may have gaps between its marks, so its centre is a mean and needn't be a level. Weight in a distant band can pull a mark far out, and the centre too.", "Densities of states are of both spins, and are converged to about 5%, except beside narrow peaks and in dips. Those at the Fermi level are averaged over about 0.1 eV, so beside a steep edge they take in its tail.", "The rest of the states lies in shells that aren't named, such as most elements' outer s, or in no orbital, as between the atoms.", "These states are calculated without spin–orbit coupling, which would split Bi 6p, Se 4p and Sn 5p."], "values": {"filled_shells": {"Bi 6s": {"electrons_per_atom": 1.9, "centre_eV": -10.95, "lower_mark_eV": -14.4, "upper_mark_eV": -4.7}, "Bi 6p": {"electrons_per_atom": 2.3, "centre_eV": null, "lower_mark_eV": null, "upper_mark_eV": -2.1}, "Sn 5s": {"electrons_per_atom": 1.7, "centre_eV": -6.55, "lower_mark_eV": -10.7, "upper_mark_eV": -1.2}, "Sn 5p": {"electrons_per_atom": 1.9, "centre_eV": null, "lower_mark_eV": null, "upper_mark_eV": -1.8}, "Se 4p": {"electrons_per_atom": 4.5, "centre_eV": -3.03, "lower_mark_eV": -6.2, "upper_mark_eV": -1.3}}, "states_at_the_fermi_level_per_eV_per_atom": 0.38, "mean_states_per_eV_per_atom_in_ranges_from_the_fermi_level": {"−1.5 to 0 eV": 0.32, "−0.3 to 0 eV": 0.27, "0 to 0.3 eV": 0.27, "0 to 1.5 eV": 0.18}, "shares_at_the_fermi_level_percent": {"Se 4p": 57, "Sn 5s": 26, "Sn 5p": 6, "Bi 6p": 5, "Bi 6s": 1, "the rest": 5}, "states_at_the_fermi_level_per_eV_per_atom_of_its_element": {"Bi 6s": 0.047, "Bi 6p": 0.24, "Sn 5s": 0.29, "Sn 5p": 0.066, "Se 4p": 0.37}}, "structure": {"cell": {"a": 13.202, "b": 4.03, "c": 12.787, "beta": 104.25}, "sites": [["Bi", "2a", 0, 0, 0], ["Sn", "2a", 0.1423, 0, 0.4299], ["Sn", "2a", 0.2505, 0, 0.8606], ["Sn", "2a", 0.4876, 0, 0.6267], ["Sn", "2a", 0.8162, 0, 0.2676], ["Se", "2a", 0.1368, 0, 0.6418], ["Se", "2a", 0.1619, 0, 0.2269], ["Se", "2a", 0.3752, 0, 0.067], ["Se", "2a", 0.4942, 0, 0.4009], ["Se", "2a", 0.6131, 0, 0.8935], ["Se", "2a", 0.7896, 0, 0.4763], ["Se", "2a", 0.8663, 0, 0.7961]], "relaxed_in": "r²SCAN+rVV10", "starting_structure": "a calculated one from the Alexandria database"}, "ground_state": {"method": "r²SCAN+rVV10", "program": "our DFT code", "energy_above_hull_meV_per_atom": 44, "magnetic_order": "none"}, "notes_on_the_results": {"notes": ["Part of Bi 6p lies far down, among the s bands, which pull its lower mark down to −11.4 eV, and can pull its centre too, which comes out at −4.46 eV, so neither is given as a value.", "Part of Sn 5p lies far down, among the s bands, which pull its lower mark down to −13.6 eV, and can pull its centre too, which comes out at −4.95 eV, so neither is given as a value.", "Within 1.5 eV of the Fermi level the density of states, per eV and atom and averaged over about 0.1 eV, is highest (0.64) at the lower end of that range. Within 1.5 eV of the Fermi level it is lowest (0.011) at +1.20 eV."]}, "run_times": {"this_property": ["Our DFT code, r²SCAN+rVV10 single point with density of states (12 atoms, 243 k-points, 1,734-point k-mesh for the density of states): 3.5 min on 16 vCPUs (AMD EPYC)."]}}